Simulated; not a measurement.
{"material": "amorphous SiO₂/largely crystalline HfO₂ with an oxide layer of 50% Tb and 50% Tm", "family": "dipole layers between amorphous silica and largely crystalline hafnia", "design": {"dopant": "Tb", "codopant": "Tm", "share": 50}, "added_cations_1e14_per_cm2": {"Tb": 3.63, "Tm": 3.63}, "method": "Learned potentials made this structure. NEP89 quenched the two films, and PET-MAD relaxed them, and then, with every mass set to 25 u, melted the middle of the stack at 5000 K, held it at 3200 K for 4.5 ps, cooled it to 1400 K in 9 ps and then to 100 K, and relaxed it. r²SCAN in our DFT code at 500 eV (PAW, Γ point, dipole correction) then relaxed it for up to 12 steps, towards 0.12 eV/Å. Atoms tagged 0 stayed where the potentials put them, and those tagged 2 moved as one body. The undoped stacks' and crystalline oxides' values were calculated beforehand in our DFT code, with the same PAW files. A threshold shift is the vacuum step of a blank, which is the same stack with a layer of HfO₂, less this stack's. The learned potential is poor for open 4f shells, so it melted Y in place of Tb, and only the DFT relaxation tells the two apart. There Tb is trivalent, with its 4f electrons held in the core, so their levels are left out of the gap. The learned potential is poor for open 4f shells, so it melted Lu in place of Tm, and only the DFT relaxation tells the two apart. There Tm is trivalent, with its 4f electrons held in the core, so their levels are left out of the gap.", "check_against_measurements": "This method missed its check: for six elements, differences between mean shifts were 0.32 V off, where 0.25 was allowed and predicting no change gives 0.44. That supports a large change's direction, and not its size. The other quantities are unchecked. No measured shift was compared for Tb. No measured shift was compared for Tm.", "limits": "There is no silicon channel, gate metal or fixed charge, and the layer was put at the interface by hand. The potentials have no explicit long-range electrostatics. PET-MAD's energies favour large dipoles more than r²SCAN's do, so it probably exaggerates differences between layers. The slab's free faces can set its gap. The melt's height is fixed by an assumed volume for each oxide, which the added thickness mostly repeats.", "note": "This is one small glass. Its step scatters from glass to glass by 0.6 to 1.2 V, depending on the layer, so only the mean of many is a prediction. A state's shares are as our DFT code divides it among the atoms, and another division would give other shares.", "caution": "Some of these results are doubtful; see the notes after them.", "zero_of_the_shifts": "The blank only adds HfO₂ to HfO₂, which should shift nothing, yet its vacuum step lies 0.26 ± 0.05 V from that of the stack with no layer, for an unknown cause. So the zero of these shifts is unsure by about that much, and those from the blank were mostly more negative than the measured ones.", "threshold_shift_of_all_cells_V": {"mean": -0.295, "standard_error": 0.077, "cells": 128, "mean_from_the_stack_with_no_layer": -0.03}, "r2SCAN": {"vacuum_step_hafnia_less_silica_eV": -1.901, "slab_gap_eV": 3.884, "highest_filled_state_shares": {"O": 0.95, "Si": 0.03, "Hf": 0.0, "Tm": 0.01, "Tb": 0.01}, "lowest_empty_state_shares": {"O": 0.39, "Si": 0.0, "Hf": 0.61, "Tm": 0.0, "Tb": 0.0}, "threshold_shift_V": 0.985, "largest_force_left_eV_per_angstrom": 0.224, "dopants": {"Tb": {"effective_coordination_number": 5.16, "oxygen_bond_angstrom": 2.264, "share_of_its_oxygens_on_Si": 0.39, "share_of_its_oxygens_on_Hf": 0.5}, "Tm": {"effective_coordination_number": 5.09, "oxygen_bond_angstrom": 2.198, "share_of_its_oxygens_on_Si": 0.37, "share_of_its_oxygens_on_Hf": 0.53}}, "Si_O_Si_bridges": 44, "oxygens_on_one_Si": 8, "O_O_bonds": 0}, "structure_from_the_learned_potentials": {"cell_angstrom": [10.5, 10.5, 30.0], "elements": "O O O O O O O O O O Si O O Si O Si O Si Si Si O O Si O Si Si O O O O O O O O O Si Si Si Si O O O O Si Si Si Si O O O O O O Si O Si Si Si O Si Si O O O Si O O O O O O O O O Hf O O Hf O O O O Hf Hf O Hf Hf O O O O O O O Hf Hf Hf O O O Hf O O O O Hf O O O O O Hf Hf O O O O Hf O O O Hf Hf O O Hf Hf O O O Hf O Hf O O Hf Hf O Hf O Hf O O O O O O Tm Tb Tm Tb O O Tb O O O O O O Tm Tb Tm O", "tags": "11111101011001100110110011000111111010000000110010101101010001010100000021221212222211112112111112211221111222121222221121212211222221111121221111111111111111111111", "positions_angstrom": [[3.27, 5.684, 13.565], [5.086, 7.398, 13.3], [9.068, 9.784, 10.979], [0.93, 0.525, 10.594], [0.472, 4.368, 13.791], [8.629, 5.657, 14.089], [4.453, 9.65, 7.118], [0.234, 1.776, 14.092], [8.537, 1.467, 6.669], [8.421, 7.213, 10.859], [4.592, 5.877, 12.686], [7.376, 3.233, 5.356], [0.946, 4.693, 7.358], [4.079, 2.05, 14.63], [5.709, 0.4, 11.029], [6.876, 3.673, 9.279], [5.668, 2.308, 6.881], [4.431, 0.708, 11.993], [1.752, 1.926, 10.627], [7.638, 4.477, 6.397], [7.463, 4.769, 10.286], [7.004, 2.115, 9.708], [7.037, 1.801, 6.141], [3.736, 7.984, 9.176], [1.242, 2.916, 13.502], [10.187, 10.228, 9.917], [4.227, 7.091, 6.77], [0.634, 2.072, 6.949], [2.06, 8.692, 7.251], [9.722, 8.146, 12.996], [5.802, 4.9, 13.041], [4.345, 6.035, 11.055], [9.638, 3.156, 16.064], [1.324, 2.842, 11.893], [9.596, 4.973, 11.613], [10.15, 5.696, 7.381], [8.635, 8.49, 11.907], [1.544, 3.213, 7.687], [5.978, 0.838, 9.528], [6.539, 0.26, 5.764], [0.088, 8.867, 9.083], [5.784, 6.479, 8.746], [7.687, 3.846, 7.895], [4.573, 2.698, 8.007], [5.646, 8.63, 12.364], [4.871, 7.102, 9.948], [0.469, 8.68, 7.501], [9.09, 5.178, 6.256], [5.674, 8.194, 10.807], [5.279, 3.87, 8.921], [4.444, 9.72, 12.692], [10.352, 9.984, 6.726], [3.204, 1.319, 11.131], [9.299, 2.177, 14.815], [9.738, 0.863, 8.856], [9.435, 4.591, 13.186], [5.798, 6.813, 7.139], [8.793, 5.718, 10.373], [4.536, 1.378, 8.963], [9.944, 0.983, 7.255], [3.575, 8.362, 7.588], [7.211, 8.906, 12.667], [6.461, 5.6, 6.31], [2.625, 2.806, 14.329], [6.073, 9.755, 6.98], [4.738, 1.747, 13.172], [9.519, 5.755, 8.875], [6.605, 8.215, 6.829], [3.15, 3.108, 7.346], [6.627, 10.364, 8.396], [1.504, 2.949, 9.275], [10.481, 7.232, 6.984], [4.623, 1.416, 22.827], [1.537, 8.128, 15.292], [1.121, 8.137, 24.216], [1.118, 9.391, 22.633], [6.143, 5.576, 16.501], [6.37, 5.552, 23.116], [7.956, 5.472, 18.899], [1.123, 6.665, 22.829], [6.369, 4.178, 24.586], [8.117, 9.393, 22.633], [9.87, 5.554, 23.116], [4.622, 2.885, 24.218], [2.986, 8.094, 20.2], [1.299, 4.225, 20.571], [9.878, 1.208, 19.148], [9.854, 5.093, 20.837], [8.12, 6.668, 22.826], [10.104, 6.0, 16.987], [1.41, 0.13, 18.914], [1.124, 4.139, 22.636], [8.292, 7.907, 18.59], [6.328, 0.047, 20.949], [2.82, 6.828, 18.532], [1.149, 9.213, 20.428], [2.843, 1.67, 19.114], [2.872, 1.738, 24.644], [2.87, 4.178, 24.594], [4.828, 2.864, 18.885], [7.917, 4.229, 20.494], [9.866, 1.739, 24.643], [2.872, 6.989, 24.644], [6.325, 5.421, 21.037], [2.934, 2.923, 20.637], [6.526, 6.913, 18.064], [6.097, 8.156, 19.867], [6.37, 9.429, 24.592], [8.121, 1.421, 22.818], [4.621, 6.667, 22.825], [8.273, 1.007, 15.074], [9.868, 0.303, 23.117], [4.686, 4.241, 20.51], [6.369, 6.986, 24.643], [9.87, 6.989, 24.642], [4.627, 9.392, 22.631], [4.618, 4.14, 22.635], [2.87, 0.303, 23.116], [8.094, 10.495, 19.086], [2.594, 2.778, 17.491], [1.12, 1.416, 22.833], [4.537, 9.361, 20.554], [4.622, 8.137, 24.216], [10.042, 0.128, 20.895], [2.871, 9.43, 24.585], [8.12, 2.887, 24.212], [6.459, 1.449, 19.348], [9.994, 0.587, 17.318], [8.121, 4.145, 22.63], [6.375, 1.736, 24.641], [8.12, 8.137, 24.217], [9.869, 4.18, 24.588], [6.373, 0.3, 23.116], [2.929, 5.395, 21.011], [6.383, 0.963, 17.404], [9.816, 6.572, 18.869], [8.02, 8.992, 20.361], [9.868, 8.034, 20.569], [1.12, 2.888, 24.22], [2.829, 0.047, 21.043], [2.871, 5.55, 23.121], [9.866, 9.43, 24.588], [1.237, 5.441, 18.96], [4.627, 5.735, 18.855], [9.546, 8.756, 16.211], [5.096, 3.136, 15.317], [6.373, 8.55, 16.866], [0.88, 9.44, 16.89], [3.348, 7.133, 15.161], [4.857, 10.055, 16.962], [10.054, 7.242, 14.893], [6.316, 2.935, 20.806], [4.421, 0.222, 19.003], [0.814, 4.142, 16.983], [2.768, 5.615, 16.739], [3.563, 8.225, 17.301], [0.962, 8.025, 18.556], [8.321, 2.548, 19.358], [3.876, 0.719, 15.52], [0.672, 2.764, 19.301], [8.097, 10.194, 16.702], [4.41, 4.134, 17.122], [6.835, 4.45, 14.714], [8.585, 3.218, 13.632]]}, "structure_after_r2SCAN": {"cell_angstrom": [10.5, 10.5, 30.0], "elements": "O O O O O O O O O O Si O O Si O Si O Si Si Si O O Si O Si Si O O O O O O O O O Si Si Si Si O O O O Si Si Si Si O O O O O O Si O Si Si Si O Si Si O O O Si O O O O O O O O O Hf O O Hf O O O O Hf Hf O Hf Hf O O O O O O O Hf Hf Hf O O O Hf O O O O Hf O O O O O Hf Hf O O O O Hf O O O Hf Hf O O Hf Hf O O O Hf O Hf O O Hf Hf O Hf O Hf O O O O O O Tm Tb Tm Tb O O Tb O O O O O O Tm Tb Tm O", "tags": "11111101011001100110110011000111111010000000110010101101010001010100000021221212222211112112111112211221111222121222221121212211222221111121221111111111111111111111", "positions_angstrom": [[3.586, 5.79, 13.824], [5.202, 7.515, 13.211], [8.887, 9.878, 10.784], [0.894, 0.507, 10.621], [0.548, 4.608, 13.72], [8.735, 5.866, 13.902], [4.453, 9.65, 7.118], [0.333, 2.101, 14.31], [8.537, 1.467, 6.669], [8.25, 7.267, 10.708], [4.782, 5.945, 12.742], [7.376, 3.233, 5.356], [0.946, 4.693, 7.358], [4.116, 2.339, 14.381], [5.663, 0.346, 11.005], [6.876, 3.673, 9.279], [5.668, 2.308, 6.881], [4.41, 0.753, 11.96], [1.683, 1.929, 10.622], [7.638, 4.477, 6.397], [7.496, 4.749, 10.292], [6.987, 2.116, 9.728], [7.037, 1.801, 6.141], [3.736, 7.984, 9.176], [1.26, 3.127, 13.421], [10.167, 10.229, 9.892], [4.227, 7.091, 6.77], [0.634, 2.072, 6.949], [2.06, 8.692, 7.251], [9.826, 8.246, 12.574], [6.035, 5.007, 12.97], [4.377, 6.093, 11.124], [9.092, 3.563, 15.74], [1.154, 2.853, 11.846], [9.747, 5.207, 11.464], [10.15, 5.696, 7.381], [8.57, 8.558, 11.687], [1.544, 3.213, 7.687], [5.978, 0.838, 9.528], [6.539, 0.26, 5.764], [0.088, 8.867, 9.083], [5.784, 6.479, 8.746], [7.687, 3.846, 7.895], [4.573, 2.698, 8.007], [5.689, 8.752, 12.268], [4.876, 7.113, 9.951], [0.469, 8.68, 7.501], [9.09, 5.178, 6.256], [5.668, 8.274, 10.735], [5.279, 3.87, 8.921], [4.436, 9.777, 12.725], [10.352, 9.984, 6.726], [3.144, 1.363, 11.161], [9.203, 2.416, 14.568], [9.738, 0.863, 8.856], [9.526, 4.81, 13.002], [5.798, 6.813, 7.139], [8.757, 5.788, 10.305], [4.536, 1.378, 8.963], [9.944, 0.983, 7.255], [3.575, 8.362, 7.588], [7.249, 9.001, 12.585], [6.461, 5.6, 6.31], [2.754, 3.152, 13.963], [6.073, 9.755, 6.98], [4.861, 1.847, 13.032], [9.519, 5.755, 8.875], [6.605, 8.215, 6.829], [3.15, 3.108, 7.346], [6.627, 10.364, 8.396], [1.504, 2.949, 9.275], [10.481, 7.232, 6.984], [4.446, 2.125, 22.243], [1.589, 8.75, 14.719], [0.944, 8.846, 23.633], [0.942, 10.1, 22.05], [6.068, 5.977, 16.124], [6.193, 6.261, 22.533], [7.807, 6.102, 18.384], [0.946, 7.374, 22.245], [6.192, 4.886, 24.003], [7.94, 10.102, 22.05], [9.694, 6.263, 22.533], [4.446, 3.594, 23.635], [2.771, 8.771, 19.75], [1.102, 4.86, 20.003], [9.702, 1.841, 18.566], [9.667, 5.785, 20.294], [7.944, 7.377, 22.243], [9.853, 6.492, 16.548], [1.286, 0.792, 18.33], [0.947, 4.848, 22.053], [8.078, 8.552, 18.029], [6.151, 0.708, 20.386], [2.592, 7.41, 18.118], [0.972, 9.909, 19.863], [2.72, 2.316, 18.519], [2.696, 2.446, 24.06], [2.694, 4.887, 24.011], [4.643, 3.497, 18.251], [7.74, 4.852, 19.941], [9.689, 2.448, 24.06], [2.696, 7.698, 24.061], [6.15, 6.08, 20.446], [2.747, 3.597, 20.024], [6.329, 7.383, 17.59], [5.865, 8.816, 19.297], [6.193, 10.138, 24.008], [7.944, 2.13, 22.234], [4.444, 7.376, 22.241], [8.206, 1.202, 14.605], [9.692, 1.012, 22.534], [4.508, 4.877, 19.892], [6.193, 7.695, 24.06], [9.694, 7.698, 24.059], [4.45, 10.101, 22.048], [4.441, 4.849, 22.052], [2.694, 1.012, 22.533], [7.974, 11.106, 18.606], [2.353, 3.397, 16.905], [0.943, 2.124, 22.25], [4.332, 10.017, 20.009], [4.446, 8.846, 23.633], [9.956, 0.882, 20.346], [2.694, 10.139, 24.002], [7.944, 3.596, 23.629], [6.297, 2.078, 18.76], [9.83, 1.103, 16.787], [7.944, 4.854, 22.047], [6.198, 2.445, 24.058], [7.943, 8.846, 23.634], [9.692, 4.889, 24.004], [6.196, 1.009, 22.532], [2.735, 6.08, 20.386], [6.326, 1.385, 16.894], [9.645, 7.249, 18.374], [7.779, 9.614, 19.832], [9.66, 8.745, 20.032], [0.944, 3.597, 23.637], [2.66, 0.766, 20.47], [2.695, 6.259, 22.538], [9.689, 10.139, 24.005], [1.002, 6.072, 18.441], [4.449, 6.343, 18.29], [9.622, 9.231, 15.711], [5.136, 3.351, 15.116], [6.165, 8.908, 16.255], [0.914, 10.116, 16.28], [3.436, 7.798, 14.808], [4.77, 10.5, 16.564], [10.204, 7.608, 14.541], [6.111, 3.588, 20.221], [4.274, 0.881, 18.48], [0.472, 4.625, 16.516], [2.476, 6.344, 16.311], [3.38, 8.84, 16.931], [0.796, 8.662, 18.044], [8.133, 3.173, 18.81], [3.596, 1.058, 15.231], [0.422, 3.46, 18.685], [8.013, 10.445, 16.301], [4.092, 4.795, 16.395], [7.059, 4.628, 14.726], [8.771, 3.372, 13.235]]}, "notes_on_the_results": {"known_limit": "Where our DFT code holds a lanthanide's 4f shell in the core, it uses pslibrary's PAW files with an added f projector. That projector was set by agreement with VASP, so a repeat in VASP isn't wholly independent. "}, "run_times": ["melt and quench of 2 cells with the learned potential PET-MAD, 64 runs (164 atoms): 1,967 to 5,433 s each on 4 vCPUs (AMD EPYC, Intel Xeon).", "r²SCAN relaxation in our DFT code, 128 runs (164 atoms): 155 to 978 s each on 16 vCPUs (AMD EPYC, Intel Xeon).", "HSE06 single point in our DFT code, 4 runs (164 atoms): 608 to 1,750 s each on 16 vCPUs (AMD EPYC, Intel Xeon)."]}